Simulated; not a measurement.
{"formula": "TiRh5In4", "space_group": "P4/mmm", "property": "plasma frequency and Fermi velocity", "method": {"name": "r²SCAN", "program": "The DFT code and BoltzTraP2 26.3.1", "known_error": "In our tests on 28 metals, its plasma frequencies missed the measured ones by 13% in the median and were mostly too high, most of all in the magnets Fe and FeSn, at 1.7 and 2.6 times the measured."}, "notes": ["BoltzTraP2 interpolated the bands from 2079 irreducible k-points. The sums over the Fermi surface are at 300 K, without spin–orbit coupling. The plasma frequency is Drude's, unscreened. All electrons are taken to have one mean free path λ, which isn't calculated. Correlations that make electrons heavier are left out."], "values": {"plasma_frequency_eV": 3.54, "rms_fermi_velocity_1e5_m_per_s": 3.98, "resistivity_times_mean_free_path_1e-16_ohm_m2": 17.6, "lowest_plasma_frequency_eV": 3.19, "highest_plasma_frequency_eV": 4.16, "resistivity_times_mean_free_path_along_best_axis_1e-16_ohm_m2": 13.7, "resistivity_times_mean_free_path_along_worst_axis_1e-16_ohm_m2": 20.4}, "structure": {"cell": {"a": 3.12, "c": 16.578}, "sites": [["Ti", "1a", 0, 0, 0], ["Rh", "1d", 0.5, 0.5, 0.5], ["Rh", "2h", 0.5, 0.5, 0.0873], ["Rh", "2h", 0.5, 0.5, 0.2957], ["In", "2g", 0, 0, 0.195], ["In", "2g", 0, 0, 0.3983]], "relaxed_in": "r²SCAN", "starting_structure": "a calculated one from the Alexandria database"}, "ground_state": {"method": "r²SCAN", "program": "dft", "energy_above_hull_meV_per_atom": 12, "magnetic_order": "none"}, "notes_on_the_results": {"notes": ["The plasma frequency is 3.19 eV in the ab plane and 4.16 along c, with a root mean square of 3.54. On their own k-mesh, these sums have 0.49 states per eV and atom at the Fermi level.", "The resistivity times λ is 20.4 × 10⁻¹⁶ Ω m² in the ab plane and 13.7 along c, with a harmonic mean of 17.6."]}, "run_times": {"this_property": ["r²SCAN single point with band energies (10 atoms, 324 k-points, bands at 63 k-points): 19 s on 4 vCPUs (AMD EPYC).", "r²SCAN single point with band energies, 9 runs (10 atoms, 324 k-points): from 10 s (bands at 144 k-points) to 25 s (bands at 1,039 k-points) on 16 vCPUs (AMD EPYC), summing to 2.8 min.", "BoltzTraP2, band interpolation and Boltzmann transport, 5 runs (10 atoms): from 3 s (9 bands, 63 irreducible k-points) to 29 s (10 bands, 2,079 irreducible k-points) on 4 vCPUs (AMD EPYC), summing to 48 s.", "Together these used 49 vCPU-minutes."]}}